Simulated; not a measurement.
{"formula": "Ni4PdPt", "space_group": "Pmmm", "property": "magnetic moments under pressure", "method": {"name": "r²SCAN, from cells of slightly less and more volume with the shape and atoms relaxed, at 0 K", "program": "dft", "known_error": "In our tests of r²SCAN on three strongly magnetic metals, the net moment's fall with pressure was within 12% of the measured one in two of them, but three times too small in YFe₂, and in 29 crystals whose d ln m/d ln V was 1 or more, another meta-GGA found no magnetic order in half, and typically differed by a factor of two in the rest."}, "notes": ["The values leave out spin–orbit coupling.", "The remaining notes are on the crystal's structure and ground state.", "r²SCAN can give a metal moments that are too large, or that the real one lacks, and can choose the wrong order."], "values": {"log_moment_slope_with_log_volume": 0.67, "hydrostatic_bulk_modulus_GPa": 209}, "structure": {"cell": {"a": 2.645, "b": 3.558, "c": 7.806}, "sites": [["Ni", "2q", 0, 0, 0.3279], ["Ni", "2t", 0.5, 0.5, 0.1727], ["Pd", "1a", 0, 0, 0], ["Pt", "1h", 0.5, 0.5, 0.5]], "relaxed_in": "r²SCAN", "starting_structure": "a calculated one from the Alexandria database"}, "ground_state": {"method": "r²SCAN", "program": "dft", "energy_above_hull_meV_per_atom": 44, "magnetic_order": "ferromagnetic"}, "notes_on_the_results": {"notes": ["With 2% less and more volume (steps of 0.02 in ln V), and the shape and atoms relaxed, in the same magnetic order, the pressure changes by +4.42 and −3.96 GPa, which is a bulk modulus of 209 GPa. Each 1% of volume changes a by 0.31%, b by 0.40% and c by 0.29%.", "The integral of the spin density's size, which is 0.79 μB per atom, changes by −1.41% when squeezed and by +1.27% when stretched, so d ln m/d ln V is 0.67. The net moment changes by −0.045 and +0.038 μB per formula unit."]}, "run_times": {"this_property": ["r²SCAN relaxation in a fixed cell, 8 runs (6 atoms, 1,200 k-points, spin-polarised): from 20 s to 47 s (both of those: 3 steps) on 16 vCPUs (Intel Xeon), summing to 4.3 min."]}}